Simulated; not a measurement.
{"property": "how strain changes a point defect's energies", "host": "B2 NiAl", "formula": "NiAl", "defect": "Sn on a site of Al", "symbol": "Sn_Al", "method": "Plane-wave PAW DFT, in a supercell of 128 sites with 6×6×6 k-points, Methfessel–Paxton smearing of 0.2 eV and the defect's own symmetry, at 0 K and without vibrations, dispersion or spin–orbit coupling. It started on that site and was rattled and relaxed, and no other site was searched. PBEsol relaxed the atoms to 0.005 eV/Å without strain, and to 0.01 at each strain of the series. r²SCAN and RPBE each moved the atoms again, without strain. Each method has its own lattice and elastic constants, and its cutoff's middle is 390 eV in PBEsol, 570 eV in r²SCAN and 390 eV in RPBE. Each relaxed cell was searched for lower electronic states of that symmetry. A strained one starts from the unstrained structure and magnetic order, so another form may come lower under strain. Dipoles come from the stress less the perfect supercell's, averaged over the defect's own symmetry.", "known_error": "On about 4×4×4 k-points the main method (PBEsol, or RPBE in Fe, Co and Ni) missed 63 measured volumes of solutes and vacancies in elemental metals by just over 25% of their mean size on average, with every clear sign right, which narrowly fails a mark that was set beforehand. It was worst in iron and for both vacancies that were checked, whose contractions came out about twice the measured ones. No compound was checked. The series' departures from straight lines depend on the k-mesh, and are unsure.", "definitions": "Strain and stress are positive in tension. The conventional cell's a lies along x and its b in the plane of x and y, and tensors are listed as xx, yy, zz, yz, xz and xy. The elastic dipole is minus the formation energy's slope in the strain, with the atoms' chemical potentials fixed. The relaxation volume is that energy's slope in the pressure, where 1 Å³ is 6.24 meV/GPa. It's the crystal's change of volume at a fixed number of sites. An atom's listed neighbours are only its nearest, and may leave out bonds that are over about a tenth longer. Under biaxial strain the crystal is a film on the named plane with a free face, and under uniaxial stress a bar along the named direction with free sides, both by linear elasticity.", "notes": [], "host_crystal": {"space_group": "Pm-3m", "a_b_c_Å": {"PBEsol": [2.862, 2.862, 2.862], "r²SCAN": [2.864, 2.864, 2.864], "RPBE": [2.916, 2.916, 2.916]}, "volume_per_atom_Å3": {"PBEsol": 11.72, "r²SCAN": 11.74, "RPBE": 12.4}, "bulk_modulus_GPa": {"PBEsol": 173, "r²SCAN": 176, "RPBE": 149}, "elastic_constants_in_PBEsol_GPa": {"C11": 225, "C12": 147, "C44": 128}}, "structure_in_PBEsol": {"point_group_within_0.04_Å": "m-3m", "in_words": "One Sn has 8 Ni at 2.56 Å, and lies on a site of Al, which in the perfect crystal has 8 neighbours at a mean 2.48 Å.", "nearest_atoms_Å": ["Sn 0.00 0.00 0.00", "Ni -1.48 -1.48 -1.48", "Ni -1.48 -1.48 1.48", "Ni 1.48 -1.48 -1.48", "Ni 1.48 -1.48 1.48", "Ni -1.48 1.48 -1.48", "Ni 1.48 1.48 -1.48", "Ni -1.48 1.48 1.48", "Ni 1.48 1.48 1.48"]}, "Bader_charges_and_volumes_in_PBEsol": "Sn +0.13 e and 16.2 Å³; the perfect host's Al +1.74 e and 6.2 Å³; the perfect host's Ni -1.74 e and 17.2 Å³", "elastic_dipole_eV": {"PBEsol": [7.8, 7.8, 7.8, 0.0, 0.0, 0.0], "r²SCAN": [8.2, 8.2, 8.2, 0.0, 0.0, 0.0], "RPBE": [7.5, 7.5, 7.5, 0.0, 0.0, 0.0]}, "relaxation_volume_Å3": {"PBEsol": 7.2, "r²SCAN": 7.5, "RPBE": 8.1}, "slopes_of_the_formation_energy": {"meV_per_%_of_biaxial_strain": {"(0 0 1)": {"PBEsol": -54, "r²SCAN": -59, "RPBE": -52}}, "meV_per_%_of_strain_under_uniaxial_stress": {"[1 0 0]": {"PBEsol": -16, "r²SCAN": -18, "RPBE": -16}}}, "agreement_of_the_methods": "Each of the defect's volumes and slopes has 3 methods. Of the 3 that aren't close to zero, they agree on every sign, and their range is a median 12% of the largest size.", "series_in_PBEsol": {"hydrostatic_pressure": {"volume_change_%": [-1.5, 0.0, 1.5], "pressure_GPa": [2.68, 0.0, -2.5], "defect": {"change_in_formation_energy_meV": [120, 0, -115], "mean_distance_from_Sn_to_its_8_nearest_Ni_Å": [2.546, 2.559, 2.571]}}, "biaxial_strain_on_(0 0 1)": {"strain_%": [-2.0, -1.0, 0.0, 1.0, 2.0], "stress_GPa": [-3.42, -1.75, 0.0, 1.86, 3.87], "volume_change_per_unit_strain": 0.69, "defect": {"change_in_formation_energy_meV": [116, 55, 0, -54, -102], "mean_distance_from_Sn_to_its_8_nearest_Ni_Å": [2.548, 2.553, 2.559, 2.565, 2.572]}}, "uniaxial_stress_along_[1 0 0]": {"strain_%": [-1.0, 0.0, 1.0], "stress_GPa": [-1.16, 0.0, 1.02], "volume_change_per_unit_strain": 0.21, "defect": {"change_in_formation_energy_meV": [17, 0, -16], "mean_distance_from_Sn_to_its_8_nearest_Ni_Å": [2.557, 2.559, 2.56]}}}, "run_times": ["PBEsol relaxation, in the DFT code (128 atoms): 42 s on 32 vCPUs (Intel Xeon).", "PBEsol relaxation and search for lower states of the perfect supercell, in the DFT code (128 atoms): 56 s on 32 vCPUs (AMD EPYC).", "PBEsol relaxation and search for lower states, in the DFT code (128 atoms): 79 s on 32 vCPUs (AMD EPYC).", "PBEsol relaxations and searches for lower states under strain of the perfect supercell, in the DFT code, 3 runs (128 atoms): 116 to 393 s each on 32 vCPUs (AMD EPYC).", "PBEsol relaxations and searches for lower states under strain, in the DFT code, 3 runs (128 atoms): 180 to 604 s each on 32 vCPUs (AMD EPYC, Intel Xeon).", "r²SCAN relaxation and search for lower states of the perfect supercell, in the DFT code (128 atoms): 123 s on 32 vCPUs (AMD EPYC).", "r²SCAN relaxation and search for lower states, in the DFT code (128 atoms): 259 s on 32 vCPUs (Intel Xeon).", "RPBE relaxation and search for lower states of the perfect supercell, in the DFT code (128 atoms): 76 s on 32 vCPUs (AMD EPYC).", "RPBE relaxation and search for lower states, in the DFT code (128 atoms): 120 s on 32 vCPUs (AMD EPYC)."]}